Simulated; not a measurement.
{"formula": "RuAl", "space_group": "Pm-3m", "property": "dilute substitutional solute", "of": {"solute": "Bi"}, "method": {"name": "r²SCAN supercell, relaxed in a fixed cell and corrected for its strain", "program": "dft", "known_error": "In pure non-magnetic metals, plain r²SCAN missed 22 measured heats of solution by 0.13 eV on average and up to 0.5, 32 changes of volume by 0.6 Å³ and up to 3.8, with transition metals' the worst, and 18 bindings with a vacancy by 0.07 eV and up to 0.2, and all three heats at saturation were 0.3 to 0.7 eV too high; no compound was checked."}, "notes": ["One atom of Bi took the place of one of Al or Ru in a supercell of 64 atoms that repeats every 10.3 Å, and the atoms were relaxed in the fixed cell. Each of two unlike sites was calculated.", "No site between the atoms was calculated. Each relaxation kept its starting symmetry, so a lower form with less would have been missed. Zero-point motion and the entropy of vibrations are left out.", "In a compound the vacancy that binds most strongly may be a rare one, and the commonest may bind much less, or be repelled."], "caution": "Some of these results are doubtful; see the notes after them.", "structure": {"cell": {"a": 2.982}, "sites": [["Ru", "1a", 0, 0, 0], ["Al", "1b", 0.5, 0.5, 0.5]], "relaxed_in": "r²SCAN", "starting_structure": "a measured one from the Crystallography Open Database"}, "values": {"replaces": "Al", "heat_of_solution_from_its_element_eV": 1.61, "chemical_potential_of_the_replaced_atom_for_that_heat_from_its_element_eV": -1.42, "heat_of_solution_at_saturation_eV": 1.61, "change_of_volume_Å3_per_solute_atom": 10.2, "strongest_binding_with_a_neighbouring_vacancy_eV": 0.54, "that_vacancy_is_of": "Ru"}, "ground_state": {"method": "r²SCAN", "program": "dft", "energy_above_hull_meV_per_atom": 0, "magnetic_order": "none"}, "notes_on_the_results": {"notes": ["Its heat of solution on Al is 1.61 eV, counted from rhombohedral Bi (space group R-3m). That is for the growth of the host that favours the solute most, with a chemical potential, counted from the element at 0 K, of −1.42 eV for Al, in equilibrium with elemental Ru. It would be 2.56 eV on Ru, in the growth that favours each. None of the compounds of Bi that were calculated would form first in that growth, so the heat at saturation is the same. The higher that is, the less dissolves.", "Relaxing moves the nearest atoms: 8 Ru by 0.05 Å outwards on average; 6 Al by 0.07 Å outwards on average. By the cell's stress and the host's bulk modulus, each atom of Bi would swell the crystal by 10.2 Å³, or 77% of a mean atom's volume. For the fixed cell's strain, 0.06 eV has been taken off its energy there. For so large a misfit, larger cells changed the heats by up to 0.2 eV in our tests. No moment was put on the solute.", "Its binding energy with a vacancy of Ru at 2.58 Å is 0.54 eV, so they attract. There the Bi moves 0.18 Å towards the empty site. With other neighbours it is 0.29 eV for Al at 2.98 Å. Each is counted from the solute and the vacancy in cells of their own, with every cell corrected for its strain."]}, "run_times": {"this_property": ["Choice of a supercell: 3 s on 16 vCPUs (AMD EPYC).", "r²SCAN single point, 3 runs (2 atoms, 6,912 k-points): 5 to 6 s each on 4 vCPUs (AMD EPYC), summing to 16 s.", "r²SCAN single point, 12 runs: from 21 s (63 atoms, 3×3×3 k-mesh, spin-polarised) to 5.1 min (63 atoms, 6×6×6 k-mesh, spin-polarised) on 16 vCPUs (AMD EPYC), summing to 13 min.", "r²SCAN relaxation in a fixed cell, 14 runs (3×3×3 k-mesh): from 12 s (64 atoms, 5 steps) to 1.8 min (63 atoms, spin-polarised, 5 steps) on 16 vCPUs, summing to 6.7 min.", "Together these used 5.3 vCPU-hours.", "Its runs, timed or not, include those on the perfect crystal, but not any shared ones behind its elements' energies and its competing phases."]}}